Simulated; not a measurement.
{"formula": "Rb3PbZn2F9", "space_group": "P-3m1", "property": "spin–orbit splittings at the band edges", "method": {"name": "r²SCAN with spin–orbit coupling", "program": "dft", "known_error": "In our tests on 11 semiconductors with no atom heavier than tellurium, r²SCAN's split-off energies were typically 5% under the measured ones (in Carrier and Wei, arXiv:cond-mat/0403409), while its gaps are usually too narrow, and its spin splittings have had only one test against measurement (Sakano et al., arXiv:1205.3005)."}, "notes": ["The bands, and so the gap, were made self-consistent with spin–orbit coupling, with no atom moved.", "The crystal has an inversion, which with time reversal keeps every level twofold, so no band's spins are split.", "The remaining notes are on the crystal's structure and ground state.", "Without spin–orbit coupling, the gap in r²SCAN of a halide of Tl or Pb is typically about 10% too narrow.", "With spin–orbit coupling a gap in r²SCAN is usually too narrow, so it needn't be nearer the real one than the gap without."], "values": {"r²SCAN_gap_without_the_coupling_eV": 4.42, "r²SCAN_gap_with_the_coupling_eV": 4.06, "valence_top_at": "H", "conduction_bottom_at": "A", "valence_spin_splitting_meV": 0, "valence_spin_splitting_coefficient_α_eV_Å": 0, "conduction_spin_splitting_meV": 0, "conduction_spin_splitting_coefficient_α_eV_Å": 0}, "structure": {"cell": {"a": 6.051, "c": 7.641}, "sites": [["Rb", "1a", 0, 0, 0], ["Rb", "2d", "1/3", "2/3", 0.3127], ["Pb", "1b", 0, 0, 0.5], ["Zn", "2d", "1/3", "2/3", 0.852], ["F", "3e", 0.5, 0, 0], ["F", "6i", 0.1786, 0.8214, 0.6957]], "relaxed_in": "r²SCAN", "starting_structure": "a calculated one from the Alexandria database"}, "ground_state": {"method": "r²SCAN", "program": "dft", "energy_above_hull_meV_per_atom": 22, "magnetic_order": "none"}, "notes_on_the_results": {"notes": ["Without the coupling, neither edge is a threefold level that lies clear of the other bands, so no split-off energy is given."]}, "run_times": {"this_property": ["r²SCAN+SOC single point with band energies (15 atoms, 36 k-points, with a search for the band edges over many further k-points): 11 s on 16 vCPUs (Intel Xeon)."]}}